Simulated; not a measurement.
{"formula": "Pd2Ge", "space_group": "P-62m", "property": "cell", "units": {"volume": "Å³ per atom", "a": "Å", "c": "Å"}, "notes": ["A calculated cell leaves out zero-point and thermal expansion, unless its method names them.", "The starting structure is a calculated one from the Materials Project, with 9 atoms in the primitive cell.", "Each ground state has the lowest of a few collinear magnetic orders, which needn't be the real crystal's.", "A method without structure_from relaxed the crystal itself. Its time sums all of its runs on this crystal, with any search of magnetic orders. A method with structure_from starts from that ground state, whose runs its time leaves out, and so does one with relaxed_again_from, which then relaxes the crystal by its own method. Runs on elements and free atoms, which many crystals share, are mostly left out too. Machines differ, so like runs' times can differ severalfold. K-points are counted before symmetry."], "calculated": {"learned potentials": [{"method": "MACE-MPA-0 (a learned potential that was trained on PBE), at its own relaxed structure and not DFT's", "program": "UPET 0.3.1; MACE 0.3.16; ASE 3.30", "calculation": "a look by learned potentials", "values": {"volume": 15.48}, "vCPU_hours": 0.7, "longest_run": "The learned potentials MACE-MPA-0, PET-MAD, PET-OMat and PET-OMATPES, relaxation in each (58 atoms): 73 s on 4 vCPUs (AMD EPYC)", "time_is_shared_with": ["PET-MAD", "PET-OMATPES", "PET-OMat"]}, {"method": "PET-MAD (a learned potential that was trained on r²SCAN), at its own relaxed structure and not DFT's", "program": "UPET 0.3.1; MACE 0.3.16; ASE 3.30", "calculation": "a look by learned potentials", "values": {"volume": 15.04}, "vCPU_hours": 0.7, "longest_run": "The learned potentials MACE-MPA-0, PET-MAD, PET-OMat and PET-OMATPES, relaxation in each (58 atoms): 73 s on 4 vCPUs (AMD EPYC)", "time_is_shared_with": ["PET-OMATPES", "PET-OMat", "MACE-MPA-0"]}, {"method": "PET-OMat (a learned potential that was trained on PBE), at its own relaxed structure and not DFT's", "program": "UPET 0.3.1; MACE 0.3.16; ASE 3.30", "calculation": "a look by learned potentials", "values": {"volume": 15.4}, "vCPU_hours": 0.7, "longest_run": "The learned potentials MACE-MPA-0, PET-MAD, PET-OMat and PET-OMATPES, relaxation in each (58 atoms): 73 s on 4 vCPUs (AMD EPYC)", "time_is_shared_with": ["PET-MAD", "PET-OMATPES", "MACE-MPA-0"]}, {"method": "PET-OMATPES (a learned potential that was trained on r²SCAN), at its own relaxed structure and not DFT's", "program": "UPET 0.3.1; MACE 0.3.16; ASE 3.30", "calculation": "a look by learned potentials", "values": {"volume": 15.08}, "vCPU_hours": 0.7, "longest_run": "The learned potentials MACE-MPA-0, PET-MAD, PET-OMat and PET-OMATPES, relaxation in each (58 atoms): 73 s on 4 vCPUs (AMD EPYC)", "time_is_shared_with": ["PET-MAD", "PET-OMat", "MACE-MPA-0"]}], "the local density approximation": [{"method": "LDA", "program": "our DFT code", "values": {"volume": 14.33, "a": 6.653, "c": 3.364}, "magnetic_order": "none", "vCPU_hours": 0.13, "longest_run": "Our DFT code, LDA relaxation (9 atoms, 396 k-points, 8 steps): 32 s on 4 vCPUs (Intel Xeon)"}], "GGAs": [{"method": "AM05", "program": "VASP 6.6.1", "values": {"volume": 14.61, "a": 6.738, "c": 3.343}, "magnetic_order": "none"}, {"method": "BLYP", "program": "our DFT code", "values": {"volume": 16.51, "a": 6.846, "c": 3.66}, "magnetic_order": "none", "vCPU_hours": 0.12, "longest_run": "Our DFT code, BLYP relaxation (9 atoms, 396 k-points, 7 steps): 29 s on 4 vCPUs (Intel Xeon)"}, {"method": "PBE", "program": "VASP 6.6.1", "values": {"volume": 15.44, "a": 6.763, "c": 3.509}, "magnetic_order": "none"}, {"method": "PBE", "program": "our DFT code", "values": {"volume": 15.43, "a": 6.762, "c": 3.506}, "magnetic_order": "none", "vCPU_hours": 0.21, "longest_run": "Our DFT code, PBE relaxation (9 atoms, 396 k-points, 8 steps): 34 s on 4 vCPUs (Intel Xeon)"}, {"method": "PBEsol", "program": "our DFT code", "values": {"volume": 14.7, "a": 6.714, "c": 3.389}, "magnetic_order": "none", "vCPU_hours": 0.13, "longest_run": "Our DFT code, PBEsol relaxation (9 atoms, 396 k-points, 9 steps): 32 s on 4 vCPUs (Intel Xeon)"}, {"method": "PBEsol", "program": "VASP 6.6.1", "values": {"volume": 14.71, "a": 6.718, "c": 3.388}, "magnetic_order": "none"}, {"method": "revPBE", "program": "our DFT code", "values": {"volume": 15.7, "a": 6.794, "c": 3.535}, "magnetic_order": "none", "vCPU_hours": 0.23, "longest_run": "Our DFT code, revPBE relaxation (9 atoms, 396 k-points, 9 steps): 35 s on 4 vCPUs (Intel Xeon)"}, {"method": "RPBE", "program": "our DFT code", "values": {"volume": 15.81, "a": 6.808, "c": 3.545}, "magnetic_order": "none", "vCPU_hours": 0.24, "longest_run": "Our DFT code, RPBE relaxation (9 atoms, 396 k-points, 9 steps): 34 s on 4 vCPUs (Intel Xeon)"}], "GGAs with dispersion forces": [{"method": "BEEF-vdW", "program": "VASP 6.6.1", "values": {"volume": 15.74, "a": 6.859, "c": 3.477}, "magnetic_order": "none"}, {"method": "optB86b-vdW", "program": "VASP 6.6.1", "values": {"volume": 15.04, "a": 6.761, "c": 3.42}, "magnetic_order": "none"}, {"method": "optB88-vdW", "program": "VASP 6.6.1", "values": {"volume": 15.43, "a": 6.76, "c": 3.509}, "magnetic_order": "none"}, {"method": "PBE+D3", "program": "our DFT code", "values": {"volume": 14.81, "a": 6.76, "c": 3.367}, "magnetic_order": "none", "vCPU_hours": 0.14, "longest_run": "Our DFT code, PBE+D3 relaxation (9 atoms, 396 k-points, 7 steps): 31 s on 4 vCPUs (Intel Xeon)"}, {"method": "rev-vdW-DF2", "program": "VASP 6.6.1", "values": {"volume": 15.11, "a": 6.762, "c": 3.434}, "magnetic_order": "none"}, {"method": "revPBE+D3", "program": "our DFT code", "values": {"volume": 14.51, "a": 6.771, "c": 3.289}, "magnetic_order": "none", "vCPU_hours": 0.14, "longest_run": "Our DFT code, revPBE+D3 relaxation (9 atoms, 396 k-points, 7 steps): 27 s on 4 vCPUs (Intel Xeon)"}, {"method": "rVV10", "program": "VASP 6.6.1", "values": {"volume": 15.86, "a": 6.827, "c": 3.536}, "magnetic_order": "none"}, {"method": "vdW-DF-cx", "program": "VASP 6.6.1", "values": {"volume": 14.79, "a": 6.743, "c": 3.382}, "magnetic_order": "none"}, {"method": "vdW-DF2", "program": "VASP 6.6.1", "values": {"volume": 17.25, "a": 6.968, "c": 3.692}, "magnetic_order": "none"}, {"method": "vdW-DF3-opt2", "program": "VASP 6.6.1", "values": {"volume": 15.06, "a": 6.754, "c": 3.43}, "magnetic_order": "none"}], "meta-GGAs": [{"method": "LAK", "program": "VASP 6.6.1", "values": {"volume": 16.0, "a": 6.795, "c": 3.601}, "magnetic_order": "none"}, {"method": "MS2", "program": "VASP 6.6.1", "values": {"volume": 14.67, "a": 6.685, "c": 3.411}, "magnetic_order": "none"}, {"method": "OFR2", "program": "VASP 6.6.1", "values": {"volume": 14.81, "a": 6.65, "c": 3.48}, "magnetic_order": "none"}, {"method": "revTPSS", "program": "VASP 6.6.1", "values": {"volume": 14.62, "a": 6.795, "c": 3.292}, "magnetic_order": "none"}, {"method": "r²SCAN", "program": "our DFT code", "values": {"volume": 15.05, "a": 6.671, "c": 3.514}, "magnetic_order": "none", "vCPU_hours": 0.23, "longest_run": "Our DFT code, r²SCAN relaxation (9 atoms, 896 k-points, 4 steps): 39 s on 4 vCPUs (Intel Xeon 6975P-C)"}, {"method": "r²SCAN", "program": "VASP 6.6.1", "values": {"volume": 15.07, "a": 6.661, "c": 3.529}, "magnetic_order": "none"}, {"method": "r²SCAN", "program": "ABINIT 10.8.3", "values": {"volume": 15.17, "a": 6.686, "c": 3.526}, "magnetic_order": "none"}, {"method": "r²SCAN+D3", "program": "our DFT code", "values": {"volume": 14.78, "a": 6.646, "c": 3.478}, "magnetic_order": "none", "vCPU_hours": 0.18, "longest_run": "Our DFT code, r²SCAN+D3 relaxation (9 atoms, 396 k-points, 6 steps): 32 s on 4 vCPUs (Intel Xeon)"}, {"method": "r²SCAN+D4", "program": "our DFT code", "values": {"volume": 14.91, "a": 6.661, "c": 3.492}, "magnetic_order": "none", "vCPU_hours": 0.31, "longest_run": "Our DFT code, r²SCAN+D4 single point (9 atoms, 896 k-points): 32 s on 4 vCPUs (Intel Xeon)"}, {"method": "r²SCAN+rVV10", "program": "our DFT code", "values": {"volume": 14.86, "a": 6.649, "c": 3.494}, "magnetic_order": "none", "vCPU_hours": 0.29, "longest_run": "Our DFT code, r²SCAN+rVV10 single point with band energies (9 atoms, 396 k-points, bands at 158 k-points): 25 s on 16 vCPUs (AMD EPYC)"}, {"method": "r²SCAN-L", "program": "VASP 6.6.1", "values": {"volume": 15.39, "a": 6.713, "c": 3.549}, "magnetic_order": "none"}, {"method": "SCAN", "program": "VASP 6.6.1", "values": {"volume": 14.81, "a": 6.611, "c": 3.522}, "magnetic_order": "none"}], "hybrid functionals": [{"method": "B3LYP", "program": "our DFT code", "values": {"volume": 15.83, "a": 6.774, "c": 3.586}, "magnetic_order": "none", "vCPU_hours": 3.0, "longest_run": "Our DFT code, B3LYP relaxation (9 atoms, 112 k-points, 6 steps): 4.0 min on 16 vCPUs (AMD EPYC)"}, {"method": "HSE06", "program": "our DFT code", "values": {"volume": 14.91, "a": 6.688, "c": 3.464}, "magnetic_order": "none", "vCPU_hours": 3.0, "longest_run": "Our DFT code, HSE06 relaxation (9 atoms, 112 k-points, 6 steps): 4.9 min on 16 vCPUs (AMD EPYC)"}, {"method": "HSE06", "program": "VASP 6.6.1", "values": {"volume": 14.96, "a": 6.595, "c": 3.575}, "magnetic_order": "ferromagnetic, too faint to trust"}, {"method": "HSE06+D3", "program": "our DFT code", "values": {"volume": 14.21, "a": 6.638, "c": 3.353}, "magnetic_order": "none", "vCPU_hours": 2.0, "longest_run": "Our DFT code, HSE06+D3 relaxation (9 atoms, 112 k-points, 7 steps): 3.3 min on 16 vCPUs (AMD EPYC)"}, {"method": "HSEsol", "program": "our DFT code", "values": {"volume": 14.48, "a": 6.634, "c": 3.419}, "magnetic_order": "none", "vCPU_hours": 2.2, "longest_run": "Our DFT code, HSEsol relaxation (9 atoms, 112 k-points, 6 steps): 3.7 min on 16 vCPUs (Intel Xeon)"}, {"method": "PBE0", "program": "our DFT code", "values": {"volume": 14.91, "a": 6.68, "c": 3.473}, "magnetic_order": "none", "vCPU_hours": 3.6, "longest_run": "Our DFT code, PBE0 relaxation (9 atoms, 112 k-points, 5 steps): 4.3 min on 16 vCPUs (Intel Xeon)"}, {"method": "r²SCAN0", "program": "our DFT code", "values": {"volume": 14.71, "a": 6.638, "c": 3.47}, "magnetic_order": "none", "vCPU_hours": 3.8, "longest_run": "Our DFT code, r²SCAN0 single point (9 atoms, 112 k-points, spin-polarised): 4.5 min on 16 vCPUs (Intel Xeon)"}, {"method": "r²SCANh", "program": "our DFT code", "values": {"volume": 14.92, "a": 6.635, "c": 3.521}, "magnetic_order": "none", "vCPU_hours": 2.6, "longest_run": "Our DFT code, r²SCANh single point (9 atoms, 112 k-points, spin-polarised): 2.8 min on 16 vCPUs (AMD EPYC)"}]}}